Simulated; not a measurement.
{"formula": "Ce2Pd3Ge5", "space_group": "Ibam", "property": "magnetic ground state among collinear orders", "method": {"name": "r²SCAN", "program": "dft", "known_error": "On compounds of Ce, Yb and the actinides in our tests, it told rightly whether a magnet has a net moment or is an antiferromagnet in 29 of 41, and gave moments to 30 of 43 that have no magnetic order. Its competing phases and elements may have used any of our builds. Put on one zero, their energies agreed within 0.13 meV per atom in nine of ten, but about one magnetic run in fifty ended in another state."}, "notes": ["The moments are spins alone, and a site's is that within a sphere whose radius is about 0.4 of its atom's shortest bond.", "r²SCAN leaves the 4f electron of trivalent Ce at the Fermi level, which can make an insulator a metal. A partly filled 4f shell has several states in r²SCAN, and a calculation can end in one that is up to 0.1 eV per atom above the lowest.", "r²SCAN can give a metal moments that are too large, or that the real one lacks, and can choose the wrong order.", "The moment on Ce is the spin alone, without the orbital moment, which opposes the spin and is usually larger."], "caution": "Some of these results are doubtful; see the notes after them.", "structure": {"cell": {"a": 10.183, "b": 12.112, "c": 6.226}, "sites": [["Ce", "8j", 0.2313, 0.3709, 0], ["Pd", "4a", 0, 0, 0.25], ["Pd", "8j", 0.108, 0.6405, 0], ["Ge", "4b", 0.5, 0, 0.25], ["Ge", "8g", 0, 0.2248, 0.25], ["Ge", "8j", 0.1544, 0.1069, 0]], "relaxed_in": "r²SCAN", "starting_structure": "a calculated one from the Open Quantum Materials Database"}, "values": {"magnetic_order": "antiferromagnetic", "kind_of_order_is_decided_in_this_method": false, "net_moment_μB_per_formula_unit": 0.0, "site_moments_μB": {"Ce": [0.97, -0.97]}, "list_of_orders_from_another_structure_or_filling": [{"order": "spins opposed in half of the Ce–Ce pairs at 4.28 Å, half at 4.42 Å and half at 5.66 Å", "energy_meV_per_magnetic_atom": -24}, {"order": "spins opposed in all of the Ce–Ce pairs at 4.28 Å, none at 4.42 Å and none at 5.66 Å", "energy_meV_per_magnetic_atom": -5.7}, {"order": "spins opposed in all of the Ce–Ce pairs at 4.28 Å, all at 4.42 Å and 1/3 at 5.66 Å", "energy_meV_per_magnetic_atom": -3.2}, {"order": "spins opposed in all of the Ce–Ce pairs at 4.28 Å, all at 4.42 Å and 2/3 at 5.66 Å", "energy_meV_per_magnetic_atom": -2.6}, {"order": "parallel spins", "energy_meV_per_magnetic_atom": 0}, {"order": "the ground state's order (spins opposed in none of the Ce–Ce pairs at 4.28 Å, all at 4.42 Å and 2/3 at 5.66 Å)", "energy_meV_per_magnetic_atom": 24}]}, "ground_state": {"method": "r²SCAN", "program": "dft", "energy_above_hull_meV_per_atom": 0}, "notes_on_the_results": {"notes": ["By their coarse meshes of k-points, the list's energies can be several meV off.", "The magnetic order is undecided, since the lowest states are too close to rank with confidence. One of them has a net moment of 2.0 μB per formula unit, and the values are for another. Spins are parallel out to 4.29 Å, and opposed in all of the Ce–Ce pairs at 4.41 Å and in 2/3 at 5.65 Å. The spins form (110) layers 1.6 to 2.2 Å apart, two up and two down.", "This is the lowest state found from 12 collinear starts. The list's distances and energies, per Ce, are from rougher runs with fewer k-points, on the structure to which parallel spins first relaxed. With the two compared states relaxed and with the full k-points, this state lies 3.8 meV per Ce below parallel spins. The order that is lowest in the list ends 2.5 meV per Ce above this one. The list leaves out further states, from +25 up.", "Parallel spins gain 19.8 meV per Ce by a distortion that changes the crystal's symmetry, to which an opposed order led, and the comparison allows for that. Much of that gain may come from another filling of the f orbitals, and not from the atoms' moves.", "A distortion to a lower symmetry shifts atoms by up to 0.01 Å, which is averaged out in the structure that is given.", "The list is from before parallel spins gained 19.8 meV per Ce, so its differences hold much of that gain, and aren't couplings of the spins."]}}